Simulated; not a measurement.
{"formula": "Tm2Ni2Sn", "space_group": "P4/mbm", "property": "orbital make-up of the electronic states", "method": {"name": "r²SCAN, with Löwdin's projections of the states", "program": "our DFT code", "known_error": "In our tests on 61 crystals, our DFT code and VASP agreed within 0.05 eV on a centre and 1 point on a share nine times in ten, but another choice of orbitals often changes a share by 10 to 60% of itself, and typically moves a centre by 0.1 eV, or by 0.3 for an early metal's d and 0.7 for a metal's p."}, "notes": ["Our DFT code projects the states on free atoms' orbitals, made orthogonal by Löwdin's method, and our own script averages over energy, so counts and shares are approximate.", "A shell's centre is the mean energy of the middle 80% of its filled states, over all its element's atoms, and its marks are the means around their 10% and 90% points. Its count includes its share of the bonds, so a formally empty shell has one too.", "Energies are from the Fermi level, and states are counted down to −12 eV, or −17 for Tm 5d, Sn 5s and Sn 5p. A shell may have gaps between its marks, so its centre is a mean and needn't be a level. Weight in a distant band can pull a mark far out, and the centre too.", "Densities of states are of both spins, and are converged to about 5%, except beside narrow peaks and in dips. Those at the Fermi level are averaged over about 0.1 eV, so beside a steep edge they take in its tail.", "The rest of the states lies in shells that aren't named, such as most elements' outer s, or in no orbital, as between the atoms. Most metals' empty p shells aren't projected on, so their neighbours' counts and shares take in part of that weight.", "The d shell of Tm is wide enough to take in part of the neighbours' states, so its weight in the filled states and at the Fermi level can be too high.", "These states are calculated without spin–orbit coupling, which would split Sn 5p.", "The remaining notes are on the crystal's structure and ground state.", "A real form can lie above another if it is made at high pressure or temperature. DFT can also misrank two forms, as r²SCAN puts rutile above anatase, and hcp Co above bcc.", "Tm is calculated as trivalent, with its 4f electrons held in the core, so their moment and levels are left out. Its PAW file is pslibrary's, regenerated with an added f projector that was set by agreement with VASP.", "The ground state's values with spin–orbit coupling are our DFT code's without it, plus the changes that VASP finds in r²SCAN, since our DFT code can't add it with our PAW files that hold 4f electrons in the core."], "structure": {"cell": {"a": 7.244, "c": 3.574}, "sites": [["Tm", "4g", 0.1726, 0.6726, 0], ["Ni", "4h", 0.3792, 0.8792, 0.5], ["Sn", "2b", 0, 0, 0.5]], "relaxed_in": "r²SCAN", "starting_structure": "a calculated one from the Materials Project"}, "values": {"filled_shells": {"Tm 5d": {"electrons_per_atom": 2.3, "centre_eV": -2.47, "lower_mark_eV": -5.5, "upper_mark_eV": -0.5}, "Ni 3d": {"electrons_per_atom": 8.9, "centre_eV": -1.82, "lower_mark_eV": -2.8, "upper_mark_eV": -0.9}, "Sn 5s": {"electrons_per_atom": 1.3, "centre_eV": -7.95, "lower_mark_eV": -9.1, "upper_mark_eV": -4.1}, "Sn 5p": {"electrons_per_atom": 3.0, "centre_eV": -2.94, "lower_mark_eV": -5.1, "upper_mark_eV": -0.6}}, "states_at_the_fermi_level_per_eV_per_atom": 0.54, "mean_states_per_eV_per_atom_in_ranges_from_the_fermi_level": {"−1.5 to 0 eV": 1.24, "−0.3 to 0 eV": 0.51, "0 to 0.3 eV": 0.62, "0 to 1.5 eV": 0.46}, "shares_at_the_fermi_level_percent": {"Tm 5d": 42, "Ni 3d": 27, "Sn 5p": 13, "Sn 5s": 1, "the rest": 17}, "states_at_the_fermi_level_per_eV_per_atom_of_its_element": {"Tm 5d": 0.57, "Ni 3d": 0.36, "Sn 5s": 0.026, "Sn 5p": 0.35}}, "ground_state": {"method": "r²SCAN", "program": "our DFT code", "energy_above_hull_meV_per_atom": 18, "magnetic_order_without_4f_moments": "none"}, "notes_on_the_results": {"notes": ["Within 1.5 eV of the Fermi level the density of states, per eV and atom and averaged over about 0.1 eV, is highest (2.98) at −1.40 eV. It stays above half of that from −1.58 to −1.07 eV, which reaches beyond those 1.5 eV. Within 1.5 eV of the Fermi level it is lowest (0.32) at +1.30 eV.", "The remaining notes are on the crystal's structure and ground state.", "The crystal lies 18 meV per atom above another structure of this formula, one built by analogy with a form of Tm₂Ni₂Pb, in space group Cmmm."]}, "run_times": {"this_property": ["Our DFT code, r²SCAN single point with density of states (10 atoms, 250 k-points, 1,458-point k-mesh for the density of states): 17 s on 16 vCPUs (AMD EPYC)."]}}